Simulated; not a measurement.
{"material": "GaAs/MgS on GaAs(110)", "family": "junctions between semiconductors of different families", "design": {"substrate": "GaAs", "face": "110", "first": "GaAs", "second": "MgS"}, "junction": "GaAs/MgS on GaAs(110)", "substrate": "GaAs", "face": "110", "method": "VASP. Each layer is strained to the substrate's lattice and relaxed in r²SCAN+rVV10. Its band edges are HSE06's, plus the shift that spin–orbit coupling gives the valence edge in r²SCAN. A superlattice of the two, relaxed in r²SCAN, lines them up. An alloy's conduction edge is the centre of its lowest unfolded valley.", "check_against_measurements": {"summary": "Against 14 measured junctions between families, the barrier for holes missed by 0.38 eV on average and by up to 0.75. Ten have germanium or its tin alloy as one side, six of them from one laboratory, and all ten steps came out too large in size. Only two join a III–V to a II–VI, and both came out about 0.2 eV too small. The other two, with silicon and copper chloride, came out 0.6 eV too small, and silicon-rich layers were left out of these rules after that was seen. Ten were measured on (001), where the offset depends on the interface's make-up, and all were calculated on (110). Barriers for electrons missed by 0.34 on average, their changes were no better than predicting none, and the gaps weren't scored.", "properties": {"barrier for holes": {"bar": "missed, with values 0.38 eV off on average against a bar of 0.34, though its error in a change is 0.17 where predicting no change has 0.49", "least_change_taken_as_resolved": "0.65 eV"}}, "failed": {"barrier for electrons": "an error in a change of 0.34 eV, against a bar of 0.17 and 0.33 for predicting no change"}}, "limits": "The atoms are at rest and the interfaces abrupt. Each layer is taken as coherent and uniform, whether or not it could be grown so. This method's gaps are mostly too small, by up to about 0.3 eV in cubic III–V compounds, 0.5 in cubic II–VI ones and 0.9 in ZnO, so it can close a narrow gap that is really open. Real interfaces between families mix and dope each other, which is left out.", "definition": "A barrier is the step in energy that a carrier meets in passing from the first layer into the second, as the mean of the superlattice's two interfaces. For electrons it is the second layer's conduction edge less the first's, and for holes the first layer's valence edge less the second's.", "barriers_eV": {"HSE06": {"electrons": 0.534, "holes": 2.608}, "HSE06 with spin–orbit coupling": {"electrons": 0.534, "holes": 2.693}}, "alignment_as_calculated": "of type I, with both carriers in the first layer, though its smaller barrier is near enough to zero for the method's error to change the type", "first_layer": {"material": "GaAs", "cell": "four atoms", "unstrained_a_by_Vegards_law_A": 5.651, "mean_strain_in_plane_percent": 0.0, "strain_along_growth_axis_percent": -0.0, "mean_tensile_stress_in_plane_GPa": -0.0, "mean_bond_lengths_A": {"Ga–As": 2.447}, "band_gap_eV": {"HSE06": 1.412, "HSE06 with spin–orbit coupling": 1.304}, "HSE06_valleys_above_conduction_edge_eV": {"Γ": [-0.0], "L": [0.35, 0.35, 0.35, 0.35], "Δ": [0.62, 0.62, 0.62], "X": [0.65, 0.65, 0.65]}, "r2SCAN_splitting_of_top_two_valence_bands_eV": 0.0, "structure_before_relaxing": {"cell_A": [[3.996, 0.0, 0.0], [0.0, 5.651, 0.0], [0.0, 0.0, 3.996]], "symbols": ["Ga", "As", "Ga", "As"], "positions_A": [[0.0, 0.0, 0.999], [0.0, 1.413, 2.997], [1.998, 2.826, 2.997], [1.998, 4.238, 0.999]]}, "structure_after_relaxing": {"cell_A": [[3.996, 0.0, 0.0], [0.0, 5.651, 0.0], [0.0, 0.0, 3.996]], "symbols": ["Ga", "As", "Ga", "As"], "positions_A": [[0.0, 0.0, 0.999], [0.0, 1.413, 2.997], [1.998, 2.826, 2.997], [1.998, 4.238, 0.999]]}}, "second_layer": {"material": "MgS", "cell": "four atoms", "unstrained_a_by_Vegards_law_A": 5.647, "mean_strain_in_plane_percent": 0.07, "strain_along_growth_axis_percent": -0.15, "mean_tensile_stress_in_plane_GPa": -0.1, "mean_bond_lengths_A": {"Mg–S": 2.445}, "band_gap_eV": {"HSE06": 4.554, "HSE06 with spin–orbit coupling": 4.532}, "HSE06_valleys_above_conduction_edge_eV": {"Γ": [0.0], "X": [0.29, 0.29, 0.29], "Δ": [0.49, 0.49, 0.5], "L": [1.71, 1.71, 1.72, 1.72]}, "r2SCAN_splitting_of_top_two_valence_bands_eV": 0.009, "structure_before_relaxing": {"cell_A": [[3.996, 0.0, 0.0], [0.0, 5.651, 0.0], [0.0, 0.0, 3.991]], "symbols": ["Mg", "S", "Mg", "S"], "positions_A": [[0.0, 0.0, 0.998], [0.0, 1.413, 2.994], [1.998, 2.826, 2.994], [1.998, 4.238, 0.998]]}, "structure_after_relaxing": {"cell_A": [[3.996, 0.0, 0.0], [0.0, 5.651, 0.0], [0.0, 0.0, 3.987]], "symbols": ["Mg", "S", "Mg", "S"], "positions_A": [[-0.0, -0.001, 0.997], [0.0, 1.414, 2.99], [1.998, 2.824, 2.99], [1.998, 4.239, 0.997]]}}, "superlattice_before_relaxing": {"cell_A": [[3.996, 0.0, 0.0], [0.0, 5.651, 0.0], [0.0, 0.0, 31.931]], "symbols": ["Ga", "As", "Ga", "As", "Ga", "As", "Ga", "As", "Ga", "As", "Ga", "As", "Ga", "As", "Ga", "As", "Mg", "S", "Mg", "S", "Mg", "S", "Mg", "S", "Mg", "S", "Mg", "S", "Mg", "S", "Mg", "S"], "positions_A": [[0.0, 0.0, 0.999], [0.0, 1.413, 2.997], [1.998, 2.826, 2.997], [1.998, 4.238, 0.999], [0.0, 0.0, 4.995], [0.0, 1.413, 6.993], [1.998, 2.826, 6.993], [1.998, 4.238, 4.995], [0.0, 0.0, 8.991], [0.0, 1.413, 10.989], [1.998, 2.826, 10.989], [1.998, 4.238, 8.991], [0.0, 0.0, 12.987], [0.0, 1.413, 14.984], [1.998, 2.826, 14.984], [1.998, 4.238, 12.987], [0.0, 5.65, 16.98], [0.0, 1.414, 18.974], [1.998, 2.824, 18.974], [1.998, 4.239, 16.98], [0.0, 5.65, 20.967], [0.0, 1.414, 22.961], [1.998, 2.824, 22.961], [1.998, 4.239, 20.967], [0.0, 5.65, 24.954], [0.0, 1.414, 26.948], [1.998, 2.824, 26.948], [1.998, 4.239, 24.954], [0.0, 5.65, 28.941], [0.0, 1.414, 30.935], [1.998, 2.824, 30.935], [1.998, 4.239, 28.941]]}, "superlattice_after_relaxing": {"cell_A": [[3.996, 0.0, 0.0], [0.0, 5.651, 0.0], [0.0, 0.0, 31.931]], "symbols": ["Ga", "As", "Ga", "As", "Ga", "As", "Ga", "As", "Ga", "As", "Ga", "As", "Ga", "As", "Ga", "As", "Mg", "S", "Mg", "S", "Mg", "S", "Mg", "S", "Mg", "S", "Mg", "S", "Mg", "S", "Mg", "S"], "positions_A": [[0.0, 0.061, 1.073], [0.0, 1.585, 2.982], [1.998, 3.003, 3.004], [1.998, 4.337, 0.973], [0.0, 0.162, 4.98], [0.0, 1.575, 6.983], [1.998, 2.987, 7.006], [1.998, 4.399, 5.008], [-0.0, 0.162, 8.982], [0.0, 1.574, 10.979], [1.998, 2.988, 11.003], [1.998, 4.401, 9.003], [-0.0, 0.178, 12.984], [-0.0, 1.514, 15.013], [1.998, 2.887, 14.913], [1.998, 4.411, 13.003], [-0.0, 5.533, 17.009], [-0.0, 1.265, 19.018], [1.998, 2.661, 18.962], [1.998, 4.108, 16.971], [-0.0, 5.496, 20.992], [-0.0, 1.269, 22.974], [1.998, 2.678, 22.948], [1.998, 4.088, 20.952], [-0.0, 5.503, 24.963], [-0.0, 1.262, 26.96], [1.998, 2.67, 26.919], [1.998, 4.094, 24.937], [0.0, 5.486, 28.95], [0.0, 1.281, 30.943], [1.998, 2.707, 30.906], [1.998, 4.089, 28.895]]}, "run_times": ["r²SCAN+rVV10 relaxation of a strained layer in VASP, 2 runs (4 atoms): 31 to 64 s each on 16 vCPUs (AMD EPYC, Intel Xeon).", "r²SCAN and HSE06 levels of a strained layer in VASP, 2 runs (4 atoms): 69 to 118 s each on 16 vCPUs (AMD EPYC, Intel Xeon).", "r²SCAN levels of a strained layer, without and with spin–orbit coupling, in VASP, 2 runs (4 atoms): 30 to 46 s each on 16 vCPUs (AMD EPYC).", "r²SCAN relaxation of the superlattice in VASP (32 atoms): 1,000 s on 16 vCPUs (Intel Xeon)."]}